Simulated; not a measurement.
{"formula": "Ag2Mo2O7", "space_group": "P-1", "property": "relaxed structure and ground state", "method": {"name": "r²SCAN+D3", "program": "dft", "in_general": "The crystal is relaxed with density functional theory in a plane-wave PAW code, using r²SCAN+D3, with spin. That is r²SCAN, a meta-GGA functional, with the D3(BJ) correction for dispersion forces. DFT starts from a learned potential's guess (PET-MAD or PET-OMat) where that lies near the starting structure, and from the starting structure too where the guess goes far. A few collinear magnetic orders are tried wherever a moment survives, and the relaxation keeps the starting symmetry unless such an order lowers it. All this is at 0 K, for perfectly ordered crystals, without zero-point energy, spin–orbit coupling or a Hubbard U. D3 adds an attraction between pairs of atoms, whose strength goes by their elements and their numbers of neighbours. It is used with Becke–Johnson damping and without its three-body term. D4 has one, but its pair terms differ too, since they depend on charges and have other fitted numbers. In the binding between layers, chains or molecules, that difference outweighed the triples in about half of 38 crystals that we compared. For some elements the pairs' strength can change abruptly with the number of neighbours, which put steps of up to 75 meV per atom in the energies of their measured crystals as we scaled the cells. Such steps turned up with Cr, Mn, Fe, Co, Ni, Ge, Mo, Tc, Ru, Pd, In, Sn, W, Re, Tl and Pb, though seldom with some of them."}, "notes": ["The dispersion term of r²SCAN+D3 can change abruptly with an atom's number of neighbours. As we scaled measured crystals' cells, this put steps of up to 13 meV per atom in the energies of some with Mo. We didn't check this crystal or its elements' references for such a step. One could make its cell and energy wrong."], "values": {"volume_Å3_per_atom": 13.01, "density_g_per_cm3": 6.03, "formation_energy_eV_per_atom": -1.589, "band_gap_eV": 1.98, "least_direct_gap_eV": 2.03, "magnetic_order": "none"}, "structure": {"cell": {"a": 6.069, "b": 7.451, "c": 7.633, "alpha": 111.57, "beta": 92.32, "gamma": 113.83}, "sites": [["Ag", "2i", 0.1955, 0.2042, 0.2187], ["Ag", "2i", 0.2211, 0.7222, 0.5418], ["Mo", "2i", 0.2451, 0.733, 0.0484], ["Mo", "2i", 0.3305, 0.3275, 0.7457], ["O", "2i", 0.0744, 0.3793, 0.8904], ["O", "2i", 0.1467, 0.7601, 0.8454], ["O", "2i", 0.1648, 0.0519, 0.6631], ["O", "2i", 0.2535, 0.3945, 0.5628], ["O", "2i", 0.3543, 0.6357, 0.2677], ["O", "2i", 0.3788, 0.9958, 0.2285], ["O", "2i", 0.4914, 0.3303, 0.0304]], "relaxed_in": "r²SCAN+D3", "starting_structure": "a measured one from the Crystallography Open Database", "before_relaxation": {"space_group": "P-1", "cell": {"a": 6.095, "b": 7.501, "c": 7.681, "alpha": 110.4, "beta": 93.3, "gamma": 113.5}, "sites": [["Ag", "2i", 0.2155, 0.2216, 0.2331], ["Ag", "2i", 0.2273, 0.7375, 0.5378], ["Mo", "2i", 0.2421, 0.7284, 0.0444], ["Mo", "2i", 0.3292, 0.3298, 0.7517], ["O", "2i", 0.0767, 0.3845, 0.8954], ["O", "2i", 0.1474, 0.7607, 0.8422], ["O", "2i", 0.1593, 0.0566, 0.6684], ["O", "2i", 0.2477, 0.4015, 0.5714], ["O", "2i", 0.3591, 0.6328, 0.2653], ["O", "2i", 0.3736, 0.9849, 0.2223], ["O", "2i", 0.4912, 0.3297, 0.03]]}}, "measured": ["Measured at an unlisted temperature: a = 6.095 Å, b = 7.501 Å, c = 7.681 Å, α = 110.40°, β = 93.30° and γ = 113.50° (Journal of the Chemical Society. Dalton Transactions, Inorganic Chemistry, page 1316, 1976; COD 4027813). The relaxed volume is 2.6% smaller. In the measured cell, the relaxed fractional coordinates put every atom within 0.15 Å of its measured place."], "notes_on_the_results": {"notes": ["Relaxed Ag₂Mo₂O₇: space group P-1, 22 atoms in the primitive cell, 13.01 Å³ per atom, 6.03 g/cm³", "Neighbours: Ag1 has 6 O at 2.26 to 2.83 Å [1 more O at 3.27 Å]. Ag2 has 6 O at 2.24 to 2.64 Å and 1 Ag at 3.11 Å. Mo1 has 6 O (4 at 1.74 to 1.93 and 2 at 2.20 to 2.23 Å) [MoO₆ octahedron, uneven bonds, angles 73 to 107°]. Mo2 has 6 O at 1.72 to 2.34 Å [MoO₆ octahedron, uneven bonds, angles 72 to 107°]. O1 has 3 Mo (1 at 1.93, 1 at 2.02 and 1 at 2.20 Å). O2 and O6 have 1 Mo at 1.74 to 1.75 Å and 2 Ag at 2.26 to 2.49 Å. O3 has 1 Mo at 1.72 Å and 2 Ag at 2.46 and 2.70 Å. O4 has 1 Mo at 1.75 Å and 3 Ag (1 at 2.41, 1 at 2.59 and 1 at 2.64 Å). O5 has 2 Mo at 1.83 and 2.23 Å and 2 Ag at 2.24 and 2.83 Å. O7 has 3 Mo (1 at 1.90, 1 at 2.24 and 1 at 2.34 Å) and 1 Ag at 2.45 Å. The shortest Mo–Mo distance is 3.23 Å and Ag–Mo 3.41 Å.", "DFT ends in this structure both from the starting structure and from a learned potential's guess.", "Formation energy: −1.589 eV per atom, from fcc Ag (space group Fm-3m), bcc Mo (space group Im-3m) and O₂ molecules.", "Magnetism: no moments survive from a start with parallel spins.", "Band gap (r²SCAN+D3): 1.98 eV, indirect, from the zone-boundary point k = (0.5, 0, −0.5) to a point near k = (0.43, −0.33, 0.53). The least direct gap is 2.03 eV, at a point near k = (−0.46, 0.18, 0.46). Here k is in the reciprocal axes of the conventional cell."]}, "run_times": {"this_calculation": ["The learned potential PET-MAD, first guess at the structure, which DFT may not use (22 atoms): 15 s on 4 vCPUs (AMD EPYC).", "r²SCAN+D3 single point, 3 runs (22 atoms): from 15 s (36 k-points, spin-polarised) to 44 s (150 k-points) on 16 vCPUs (Intel Xeon), summing to 75 s.", "r²SCAN+D3 relaxation, 2 runs (22 atoms): 10 s (24 k-points, 7 steps) and 15 s (36 k-points, 10 steps) on 16 vCPUs (Intel Xeon).", "r²SCAN+D3 single point with band energies, 2 runs (22 atoms, 36 k-points): 12 s (bands at 61 k-points) and 13 s (bands at 156 k-points) on 16 vCPUs.", "s-dftd3, D3 dispersion energies at several volumes (22 atoms): 1 s on 4 vCPUs (AMD EPYC).", "Together these used 34 vCPU-minutes."]}}